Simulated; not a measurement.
{"step": "Si–Si + HCl → Si–Cl + H–Si", "site": "a vacancy of O", "place": "1.8 Å into the amorphous SiO₂ from interface 1, amorphous InGaZnO₄ under amorphous SiO₂", "stack": "amorphous SiO₂ on amorphous InGaZnO₄ (model 2)", "series": ["the reactions of one O vacancy (at O204, a vacancy of O) in a stack of amorphous SiO₂ on amorphous InGaZnO₄ (model 2), by the reagent", "the step Si–Si + HCl → Si–Cl + H–Si, at the O vacancy of amorphous SiO₂ in a stack of amorphous SiO₂ on amorphous InGaZnO₄ (model 2), by its depth at interface 1, amorphous InGaZnO₄ under amorphous SiO₂"], "model": "The clean cell has 245 atoms and is 11.0 × 11.0 Å in the plane. It repeats 14 Å of amorphous InGaZnO₄ and 13 Å of amorphous SiO₂, with no vacuum. The periodic stack has 14 Å of amorphous InGaZnO₄ and 13 Å of amorphous SiO₂, with two abrupt interfaces and no hydrogen. Both glasses were melted and quenched together, with walls to keep their cations from mixing, on the learned potential NEP89, and then annealed on the learned potential PET-MAD, while a restraint kept the layers from polarising along the normal. This one was chosen from 8 that r²SCAN relaxed, by their energies, gaps, built-in fields and odd coordinations. r²SCAN aged it by keeping whichever of 280 local disturbances lowered it, and relaxed its atoms and its period at a fixed area. It is one model of many possible local structures.", "method": "Plane-wave PAW DFT in our DFT code, with waves that fade out about a cutoff of 510 eV and end at 561, the one k-point (¼, ¼, ¼) and 0.01 eV of Gaussian smearing. A model of springs sketched routes for this step, with its possible partners and the sides from which they meet. A learned potential followed those, and proposed 2 routes. The meta-GGA r²SCAN took a single point at each one's top, and relaxed the ends of each, with all atoms free in a fixed lattice. It ran a climbing-image nudged elastic band of five inner images on 1 of them. The screened hybrid HSE06 then relaxed that route's ends and band again. The values in the double range-separated hybrid HISS are single points on HSE06's structures. The values in r²SCAN+rVV10 and the GGA RPBE are single points on r²SCAN's structures. The periodic images of each stage's fitted dipole are removed by this study's own model of layered dielectrics. Every functional's start, top and end were solved with a search for lower electronic states. This is one step at one site of one model, and another mechanism can be lower. The energies have no vibrations, tunnelling or temperature.", "known_errors": "Against 10 measured activation energies of H₂'s reaction with dangling bonds and of the H's loss, with zero-point terms, HSE06 was 0.35 eV off on average (16% of their size). That missed our marks, but beat predicting no change between like cases. The others' mean misses were: HISS 0.36 eV (17%), r²SCAN 0.39 eV (18%). At the Si and Ge of a channel, its barriers counted from H₂ in the gas were on average 0.33 eV too low (21%), and its energies to free an H atom 0.48 eV too high (18%). Some of the measured barriers count from H₂ dissolved in the oxide, which could move that first error by 0.1 eV (6%) either way. Those are all in Si, SiGe, SiC or SiO₂, and no other material's, passivant's or step's energy was checked. In 162 cases drawn at random, a wider search from another seed found a top over 0.1 eV lower in r²SCAN for 11, by up to 1.05 eV (65% of its barrier). In 124 cases, VASP's r²SCAN barrier on the same structures differed by 0.01 eV on average (0.9%). A site alone was relaxed once from the clean stack's structure, with no search for lower forms. ", "notes": ["In HSE06 and r²SCAN an atom over 5 Å away moves by over 0.4 Å between the ends, so the energies may include a change in the stack itself."], "conventions": "The reaction energy is the end's less the start's. Each is this route's own local minimum, with the reactants or the products side by side, and their lowest form can lie well under it. Atoms keep their numbers in the clean stack, but for added ones and the site's own H, which follow those, and z runs across the layers. Each near atom is given in one periodic image, so a bond may cross the cell's edge. An IAO charge is an atom's charge in our DFT code's intrinsic atomic orbitals.", "bonds_in_HSE06": {"broken": ["Si157–Si164", "Cl246–H247"], "formed": ["Si157–H247", "Si164–Cl246"]}, "barrier_eV": {"HSE06": 0.42, "HISS": 0.45, "r²SCAN": 0.33, "r²SCAN+rVV10": 0.34, "RPBE": 0.45}, "reverse_barrier_eV": {"HSE06": 3.63, "HISS": 4.02, "r²SCAN": 3.57, "r²SCAN+rVV10": 3.58, "RPBE": 2.93}, "reaction_energy_eV": {"HSE06": -3.21, "HISS": -3.57, "r²SCAN": -3.24, "r²SCAN+rVV10": -3.24, "RPBE": -2.48}, "eV over the neutral site alone and HCl in the gas": {"start": {"HSE06": 1.12, "HISS": 1.01, "r²SCAN": 0.82, "r²SCAN+rVV10": 0.49, "RPBE": 1.87}, "top": {"HSE06": 1.54, "HISS": 1.47, "r²SCAN": 1.15, "r²SCAN+rVV10": 0.82, "RPBE": 2.33}, "end": {"HSE06": -2.09, "HISS": -2.55, "r²SCAN": -2.42, "r²SCAN+rVV10": -2.76, "RPBE": -0.6}}, "agreement_of_the_functionals": {"spread_of_the_barrier": "0.12 eV, or 29% of HSE06's barrier", "all_give_the_reaction_energy_one_sign": true}, "paths": {"HSE06": {"distance_along_it_angstrom": [0.0, 0.89, 1.65, 2.66, 3.96, 5.27, 6.62], "uncorrected_energy_eV": [0.0, 0.11, 0.21, 0.42, -1.73, -2.99, -3.21], "lengths_angstrom": {"Si157–Si164": [2.53, 2.55, 2.59, 2.8, 3.14, 3.6, 3.81], "Si157–H247": [3.61, 2.92, 2.5, 2.04, 1.46, 1.43, 1.44], "Si164–Cl246": [2.91, 2.92, 3.09, 2.91, 2.18, 2.03, 2.03], "Cl246–H247": [1.32, 1.28, 1.29, 1.52, 2.19, 2.47, 2.6]}}, "r²SCAN": {"distance_along_it_angstrom": [0.0, 1.01, 2.31, 3.33, 4.49, 5.47, 6.54], "uncorrected_energy_eV": [0.0, 0.13, 0.33, -0.92, -2.67, -3.14, -3.24], "lengths_angstrom": {"Si157–Si164": [2.55, 2.58, 2.81, 3.05, 3.43, 3.7, 3.83], "Si157–H247": [3.63, 2.74, 2.1, 1.53, 1.43, 1.44, 1.44], "Si164–Cl246": [2.92, 3.02, 2.96, 2.52, 2.06, 2.04, 2.03], "Cl246–H247": [1.33, 1.28, 1.5, 2.18, 2.38, 2.55, 2.63]}}}, "hydrogen's_vibrations_in_r²SCAN": {"moving_atoms_with_all_others_held": ["H247"], "harmonic_modes_per_cm": {"start": [636, 702, 2165], "top": [510, 760, 1104], "end": [833, 898, 2434]}, "note": "The top's unstable mode needs atoms that are held here, so it isn't among these, and the top's zero-point term keeps a mode too many.", "zero_point_energy_to_add_eV": {"barrier": {"H": -0.07, "D": -0.05}, "reverse_barrier": {"H": -0.111, "D": -0.078}, "reaction_energy": {"H": 0.041, "D": 0.029}}}, "rates": {"about": "Estimates as (kT/h) exp(−barrier/kT), with any zero-point term above, and with no entropy or tunnelling. They are for atoms that already lie as at that end, so the supply of a reactant isn't in them. A barrier under 0.15 eV has none, nor has a path with no top between its ends, or an end that is held or that lies over a dip. The isotope ratio is from the harmonic partition functions of the modes above. An error of 0.1 eV is a factor of 18 at 125 °C, and of 6 at 400 °C.", "forward at 125 °C": {"log10_per_second": {"HSE06": 8.5, "HISS": 8.1, "r²SCAN": 9.6, "r²SCAN+rVV10": 9.5, "RPBE": 8.1}, "spread_in_decades": 1.5, "rate_over_that_with_D_for_every_moving_H": 1.7}, "forward at 400 °C": {"log10_per_second": {"HSE06": 10.5, "HISS": 10.3, "r²SCAN": 11.2, "r²SCAN+rVV10": 11.1, "RPBE": 10.3}, "spread_in_decades": 0.9, "rate_over_that_with_D_for_every_moving_H": 1.3}, "reverse at 125 °C": {"log10_per_second": {"HSE06": -31.6, "HISS": -36.6, "r²SCAN": -30.9, "r²SCAN+rVV10": -31.0, "RPBE": -22.8}, "spread_in_decades": 13.8, "rate_over_that_with_D_for_every_moving_H": 2.3}, "reverse at 400 °C": {"log10_per_second": {"HSE06": -13.2, "HISS": -16.1, "r²SCAN": -12.8, "r²SCAN+rVV10": -12.8, "RPBE": -8.0}, "spread_in_decades": 8.1, "rate_over_that_with_D_for_every_moving_H": 1.5}}, "electrons_in_HSE06": {"gap of amorphous InGaZnO₄, eV": 2.62, "start": {"iao_charges": {"Cl246": -0.18, "H247": 0.23, "Si164": 1.37, "Si157": 1.31}, "localised orbitals over the valence edge of amorphous InGaZnO₄": [{"eV": 0.52, "spin": "both", "filling": 1.0, "largest_shares": {"Si157": 0.22, "Si164": 0.21, "Cl246": 0.13, "O210": 0.1}}]}, "top": {"iao_charges": {"Cl246": -0.34, "H247": 0.06, "Si164": 1.52, "Si157": 1.44}, "localised orbitals over the valence edge of amorphous InGaZnO₄": [{"eV": -0.08, "spin": "both", "filling": 1.0, "largest_shares": {"Cl246": 0.51, "O134": 0.22}}, {"eV": 0.69, "spin": "both", "filling": 1.0, "largest_shares": {"Cl246": 0.28, "H247": 0.17, "Si157": 0.13, "Si164": 0.1}}]}, "end": {"iao_charges": {"Cl246": -0.29, "H247": -0.18, "Si164": 1.68, "Si157": 1.48}}}, "ends_in_HSE06": {"start": [{"atom": "Cl246", "bonds_angstrom": {"H247": 1.317}}, {"atom": "H247", "bonds_angstrom": {"Cl246": 1.317}}, {"atom": "Si164", "bonds_angstrom": {"O210": 1.615, "O237": 1.64, "O95": 1.649, "Si157": 2.532}, "bond_angles_degrees": [98.1, 98.4, 98.6, 99.8, 116.4, 146.5]}, {"atom": "Si157", "bonds_angstrom": {"O177": 1.63, "O186": 1.661, "O233": 1.673, "Si164": 2.532}, "bond_angles_degrees": [95.3, 101.8, 103.0, 110.0, 115.1, 128.9]}], "end": [{"atom": "Cl246", "bonds_angstrom": {"Si164": 2.029}}, {"atom": "H247", "bonds_angstrom": {"Si157": 1.443}}, {"atom": "Si164", "bonds_angstrom": {"O95": 1.597, "O210": 1.602, "O237": 1.605, "Cl246": 2.029}, "bond_angles_degrees": [105.9, 108.6, 110.1, 110.3, 110.8, 111.1]}, {"atom": "Si157", "bonds_angstrom": {"H247": 1.443, "O177": 1.628, "O186": 1.632, "O233": 1.647}, "bond_angles_degrees": [107.5, 107.9, 109.1, 109.1, 109.5, 113.5]}]}, "near_atoms_in_HSE06_angstrom": {"start": {"H247": [1.74, 0.83, -0.12], "Cl246": [1.4, -0.19, 0.65], "Si164": [-1.28, 0.92, 0.88], "Si157": [-1.43, -0.49, -1.22], "O233": [-0.2, -1.1, -2.18], "O95": [-0.37, 1.34, 2.18], "O210": [-1.47, 2.37, 0.19], "O177": [-2.25, -1.72, -0.52], "O237": [-2.58, 0.31, 1.67], "O186": [-2.5, 0.06, -2.37], "O76": [0.21, 1.63, -3.14], "O134": [2.21, -2.72, -0.34], "O180": [2.7, 1.82, -0.97], "In36": [1.33, -2.56, -2.1], "Si156": [-2.5, -2.92, 0.52], "Zn56": [0.0, -0.03, -4.01], "Si174": [-2.34, 3.36, -0.7], "O116": [1.85, -1.65, 3.27], "Si152": [0.17, 1.73, 3.64], "Zn58": [1.93, 2.34, -2.9], "Si160": [-3.24, -0.94, 2.46], "In28": [4.0, 0.33, -1.75], "O118": [3.07, 2.76, 1.58], "Si151": [3.08, 3.08, 0.03], "O207": [4.32, -0.86, 0.11], "Si168": [3.68, -2.48, 0.12], "O79": [-2.44, 3.0, -2.27], "O220": [0.55, 0.35, 4.43], "O90": [-1.55, -4.04, -2.14], "Zn44": [-3.59, -1.32, -3.28], "In33": [-3.85, 1.72, -3.26]}, "top, those over 0.1 Å from the start": {"H247": [0.0, 0.0, 0.0], "Cl246": [1.45, -0.1, 0.45], "Si164": [-1.22, 0.93, 1.0], "Si157": [-1.43, -0.62, -1.32], "O233": [-0.22, -1.19, -2.27], "O95": [-0.32, 1.41, 2.25], "O210": [-1.48, 2.25, 0.14], "O237": [-2.49, 0.22, 1.7], "O180": [2.76, 2.0, -1.06], "Si152": [0.23, 1.77, 3.73], "In28": [3.86, 0.37, -1.67], "O90": [-1.64, -4.1, -2.09]}, "end, those over 0.1 Å from the start": {"H247": [-0.85, 0.43, -1.09], "Cl246": [0.42, -0.06, 1.12], "Si164": [-1.14, 1.16, 1.55], "Si157": [-1.41, -0.73, -1.75], "O233": [-0.24, -1.45, -2.66], "O95": [-0.71, 1.98, 2.85], "O210": [-1.43, 2.15, 0.32], "O177": [-2.08, -1.72, -0.64], "O237": [-2.46, 0.31, 1.9], "O186": [-2.58, -0.21, -2.77], "O76": [0.26, 1.52, -3.27], "O134": [2.08, -2.38, -0.35], "In36": [1.43, -2.7, -2.21], "Si156": [-2.5, -2.89, 0.39], "Zn56": [0.06, -0.1, -4.22], "Si174": [-2.24, 3.15, -0.66], "O116": [1.94, -1.5, 3.37], "Si152": [0.32, 2.01, 4.09], "Si168": [3.59, -2.38, 0.1], "O79": [-2.33, 2.72, -2.21], "O220": [0.65, 0.5, 4.61], "O90": [-1.69, -4.25, -2.12], "Zn44": [-3.84, -1.47, -3.52], "In33": [-3.86, 1.58, -3.31]}}, "run_times": ["r²SCAN relaxation in our DFT code (245 atoms): 64 s on 16 vCPUs (AMD EPYC).", "r²SCAN single point with a search for lower states in our DFT code, 5 runs (244 to 246 atoms): 119 to 296 s each on 16 vCPUs (AMD EPYC, Intel Xeon).", "sketches of the reaction's routes from a model of springs: 5 s on 2 vCPUs (AMD EPYC).", "searches for saddles and their ends with a learned potential, and not DFT (246 atoms): 52 s on one shared H100.", "r²SCAN single point in our DFT code, 2 runs (246 atoms): 40 to 65 s each on 16 vCPUs (AMD EPYC, Intel Xeon).", "r²SCAN relaxation of a reaction's end in our DFT code, 5 runs (244 to 246 atoms): 124 to 199 s each on 16 vCPUs (AMD EPYC, Intel Xeon).", "r²SCAN elastic band in our DFT code (246 atoms): 983 s on 16 vCPUs (AMD EPYC).", "HSE06 relaxation in our DFT code (245 atoms): 499 s on 16 vCPUs (AMD EPYC).", "HSE06 single point with a search for lower states in our DFT code, 5 runs (244 to 246 atoms): 36 to 45 s each on one H200.", "HSE06 relaxation of a reaction's end in our DFT code, 3 runs (244 to 246 atoms): 14 to 20 s each on one H200.", "HSE06 elastic band in our DFT code (246 atoms): 127 s on one H200.", "HISS single point with a search for lower states in our DFT code, 5 runs (244 to 246 atoms): 55 to 68 s each on one H200.", "RPBE single point with a search for lower states in our DFT code, 5 runs (244 to 246 atoms): 85 to 212 s each on 16 vCPUs (AMD EPYC, Intel Xeon).", "r²SCAN+rVV10 single point with a search for lower states in our DFT code, 5 runs (244 to 246 atoms): 113 to 301 s each on 16 vCPUs (AMD EPYC, Intel Xeon).", "r²SCAN displacements of hydrogen in our DFT code, 3 runs (246 atoms): 151 to 437 s each on 16 vCPUs (AMD EPYC, Intel Xeon)."]}